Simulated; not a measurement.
{"formula": "Ba4CuAu3", "space_group": "Pmm2", "property": "orbital make-up of the electronic states", "method": {"name": "r²SCAN, with Löwdin's projections of the states", "program": "our DFT code", "known_error": "In our tests on 61 crystals, our DFT code and VASP agreed within 0.05 eV on a centre and 1 point on a share nine times in ten, but another choice of orbitals often changes a share by 10 to 60% of itself, and typically moves a centre by 0.1 eV, or by 0.3 for an early metal's d and 0.7 for a metal's p."}, "notes": ["Our DFT code projects the states on free atoms' orbitals, made orthogonal by Löwdin's method, and our own script averages over energy, so counts and shares are approximate.", "A shell's centre is the mean energy of the middle 80% of its filled states, over all its element's atoms, and its marks are the means around their 10% and 90% points. Its count includes its share of the bonds, so a formally empty shell has one too.", "Energies are from the Fermi level, and states are counted down to −12 eV, or −17 for Ba 5p. A shell may have gaps between its marks, so its centre is a mean and needn't be a level. Weight in a distant band can pull a mark far out, and the centre too.", "Densities of states are of both spins, and are converged to about 5%, except beside narrow peaks and in dips. Those at the Fermi level are averaged over about 0.1 eV, so beside a steep edge they take in its tail.", "The rest of the states lies in shells that aren't named, such as most elements' outer s, or in no orbital, as between the atoms. Most metals' empty p shells aren't projected on, so their neighbours' counts and shares take in part of that weight.", "The empty d shell of Ba is projected on for the shares, and not for the counts.", "The d shell of Ba is wide enough to take in part of the neighbours' states, so its weight at the Fermi level can be too high.", "These states are calculated without spin–orbit coupling, which would split Au 5d and Ba 5p."], "structure": {"cell": {"a": 4.556, "b": 4.808, "c": 12.24}, "sites": [["Ba", "1a", 0, 0, 0], ["Ba", "1b", 0, 0.5, 0.2718], ["Ba", "1c", 0.5, 0, 0.4979], ["Ba", "1d", 0.5, 0.5, 0.7725], ["Cu", "1a", 0, 0, 0.6902], ["Au", "1b", 0, 0.5, 0.5741], ["Au", "1c", 0.5, 0, 0.2141], ["Au", "1d", 0.5, 0.5, 0.0563]], "relaxed_in": "r²SCAN", "starting_structure": "a calculated one from the Alexandria database"}, "values": {"filled_shells": {"Ba 5p": {"electrons_per_atom": 6.0, "centre_eV": -14.33, "lower_mark_eV": -14.6, "upper_mark_eV": -14.1}, "Cu 3d": {"electrons_per_atom": 9.9, "centre_eV": -2.71, "lower_mark_eV": -3.1, "upper_mark_eV": -2.4}, "Au 5d": {"electrons_per_atom": 9.8, "centre_eV": -4.68, "lower_mark_eV": -5.2, "upper_mark_eV": -4.0}}, "states_at_the_fermi_level_per_eV_per_atom": 0.73, "mean_states_per_eV_per_atom_in_ranges_from_the_fermi_level": {"−1.5 to 0 eV": 0.34, "−0.3 to 0 eV": 0.67, "0 to 0.3 eV": 0.77, "0 to 1.5 eV": 1.12}, "shares_at_the_fermi_level_percent": {"Ba 5d": 64, "Au 5d": 2, "Cu 3d": 1, "the rest": 32}, "states_at_the_fermi_level_per_eV_per_atom_of_its_element": {"Ba 5d": 0.94, "Cu 3d": 0.053, "Au 5d": 0.041}}, "ground_state": {"method": "r²SCAN", "program": "our DFT code", "energy_above_hull_meV_per_atom": 25, "magnetic_order": "none"}, "notes_on_the_results": {"notes": ["Within 1.5 eV of the Fermi level the density of states, per eV and atom and averaged over about 0.1 eV, is highest (1.61) at +1.30 eV. Within 1.5 eV of the Fermi level it is lowest (0.038) at −1.40 eV."]}, "run_times": {"this_property": ["Our DFT code, r²SCAN single point with density of states, 2 runs (8 atoms, 192 k-points, 1,260-point k-mesh for the density of states): 59 to 67 s each on 16 vCPUs (AMD EPYC).", "Of these, the runs added for the analysis of the shells (methods run: r²SCAN) used 18 vCPU-minutes.", "Of these, the runs added for the analysis of the Fermi level (methods run: r²SCAN) used 16 vCPU-minutes.", "A calculation may also rest on runs that weren't added for it."]}}